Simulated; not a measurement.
{"material": "Fm-3m Pt(111) on P6₄22 TaSi₂(0001)", "family": "joints between two conductors", "design": {"substrate": "TaSi2", "film": "Pt", "fit": 1}, "method": "One abrupt interface between two stoichiometric slabs in vacuum, at 0 K, with the film strained to the substrate. Each crystal was relaxed beforehand in r²SCAN+rVV10 in VASP. The learned potential PET-MAD ranked its faces and endings, and with D3 chose the arrangement, and but for a ferromagnet set the film's thinning and inner displacements and each slab's far face, which DFT holds as they are. r²SCAN+rVV10 in our DFT code (PAW, 480 eV, dipole correction) relaxed up to 6 Å on each side of the interface, and the same atoms of each slab alone, for up to three pairs of endings. The values are those of the pair with the highest work of separation less what its two cuts cost in the potential.", "check_against_measurements": {"summary": "The works were compared with published values for 30 pairs. The 6 pairs of solid elements, whose values rest on estimated surface energies, were 0.27 J/m² off (root mean square), but the 24 of a metal on a carbide, nitride or boride, mostly measured as liquid drops and then raised by 28% (the median by which the solid metals' calculated surface energies exceed their liquids' measured surface tensions), were 1.3 J/m² too high on average, and their differences hardly beat predicting none (1.15 against 1.26 J/m²). The work functions of 41 faces, nearly all of elements, were 0.31 eV off, and 0.11 eV too low on average. Works between other compounds, and the distance, are unchecked. About a fifth of the library was added after this comparison: most of its magnets, ordered alloys and semimetals, every crystal of over 24 atoms, and those with Pr, Nd or a noble gas.", "properties": {"work of separation": {"bar": "missed, with an error in a change of 1.18 J/m², against a bar of 0.45 and 1.44 for predicting no change", "least_change_taken_as_resolved": "1.45 J/m²"}, "contact potential": {"bar": "missed, with an error in a change of 0.41 eV, against a bar of 0.30 and 0.82 for predicting no change", "least_change_taken_as_resolved": "0.45 eV"}}}, "warnings": ["Nothing tests whether the two crystals would react, or whether this interface could be grown. Other faces, endings or oxygen contents can give very different values."], "substrate": {"formula": "TaSi2", "space_group": "P6_422", "lattice_lengths_A": [4.767, 4.767, 6.553], "face": "(0001)", "cells_in_the_ending": 1, "outer_planes_before_relaxing": "TaSi₂, TaSi₂ at 2.2 Å", "bare_work_function_eV": 4.25}, "film": {"formula": "Pt", "space_group": "Fm-3m", "lattice_lengths_A": [3.935, 3.935, 3.935], "face": "(111)", "cells_in_the_ending": 1, "outer_planes_before_relaxing": "Pt, Pt at 2.3 Å", "bare_work_function_eV": 5.87}, "fit": "3 cells of Pt(111) on 1 of TaSi₂(0001), with [11-2] along [11-20], in 19.7 Å² and 36 atoms; the film is strained by −1.1% and −1.1% in the plane and +1.7% along its normal", "values": {"work_of_separation_J_per_m2": 5.31, "shortest_distance_across_A": 2.33, "contact_potential_eV": 1.62}, "standard_errors": {}, "definitions": {"work_of_separation_J_per_m2": "The energy to part the interface into two relaxed slabs, with the film still strained.", "shortest_distance_across_A": "The shortest distance between an atom of the substrate and one of the film.", "contact_potential_eV": "The film's work function less the substrate's, on the bare faces that join."}, "search": ["the learned potential PET-MAD, with D3's dispersion, relaxed 32 placings, and has a work of separation of 5.29 J/m² for this one", "TaSi₂ ends, before relaxing and in one cell of its face, in TaSi₂, TaSi₂ at 2.2 Å"], "other_endings": [], "bonding": "shortest distance across 2.33 Å (Pt–Si, the film's atom first); contacts within 1.17 times their covalent radii and 0.7 Å of both atoms' shortest: Pt–Si 20.3 per nm² at 2.33–2.56 Å, Pt–Ta 20.3 per nm² at 2.67–3.02 Å", "structure": {"cell_A": [[4.767, 0.0, 0.0], [-2.384, 4.129, 0.0], [0.0, 0.0, 38.4]], "symbols": "Ta Si Si Ta Si Si Ta Si Si Ta Si Si Ta Si Si Ta Si Si Pt Pt Pt Pt Pt Pt Pt Pt Pt Pt Pt Pt Pt Pt Pt Pt Pt Pt", "substrate_atoms": 18, "positions_from_the_learned_potential_A": [[1.19, 2.06, 7.01], [-1.23, 3.4, 6.9], [3.61, 0.73, 6.9], [2.38, 0.0, 9.11], [2.39, 2.82, 9.11], [-0.0, 1.31, 9.11], [3.58, 2.06, 11.27], [1.24, 3.47, 11.27], [1.14, 0.67, 11.28], [1.19, 2.06, 13.45], [-1.24, 3.47, 13.45], [3.63, 0.66, 13.45], [-0.0, 4.13, 15.63], [2.38, 2.83, 15.6], [0.0, 1.3, 15.61], [-1.19, 2.07, 17.74], [1.13, 3.29, 17.8], [1.25, 0.84, 17.8], [0.88, 1.29, 31.5], [-0.71, 4.04, 29.17], [0.09, 2.67, 26.88], [0.86, 1.3, 24.59], [-0.77, 4.08, 22.28], [2.38, 1.35, 20.01], [-1.51, 2.67, 31.5], [-0.71, 1.29, 29.17], [-2.3, 4.04, 26.88], [-1.52, 2.68, 24.6], [-0.74, 1.31, 22.25], [0.02, 2.76, 20.01], [0.88, 4.04, 31.5], [1.67, 2.66, 29.17], [2.47, 1.29, 26.88], [0.87, 4.05, 24.59], [1.65, 2.72, 22.27], [-2.38, 4.12, 19.57]], "relaxed_positions_A": [[1.19, 2.06, 7.01], [-1.23, 3.4, 6.9], [3.61, 0.73, 6.9], [2.38, 0.0, 9.11], [2.39, 2.82, 9.11], [-0.0, 1.31, 9.11], [3.58, 2.06, 11.27], [1.24, 3.47, 11.27], [1.14, 0.67, 11.28], [1.19, 2.07, 13.47], [-1.25, 3.47, 13.46], [3.63, 0.66, 13.46], [-0.0, 4.13, 15.66], [2.4, 2.85, 15.64], [-0.01, 1.28, 15.64], [-1.2, 2.06, 17.8], [1.13, 3.31, 17.84], [1.25, 0.83, 17.85], [0.89, 1.31, 31.56], [-0.7, 4.06, 29.23], [0.09, 2.68, 26.94], [0.86, 1.3, 24.64], [-0.76, 4.08, 22.37], [2.38, 1.34, 20.08], [-1.5, 2.68, 31.56], [-0.7, 1.31, 29.23], [-2.29, 4.06, 26.94], [-1.53, 2.67, 24.67], [-0.73, 1.31, 22.33], [0.02, 2.75, 20.08], [0.89, 4.06, 31.56], [1.68, 2.68, 29.23], [2.48, 1.31, 26.94], [0.86, 4.05, 24.65], [1.66, 2.72, 22.35], [-2.37, 4.11, 19.63]], "largest_force_eV_per_A": 0.019}, "run_times": ["structure search with the learned potential PET-MAD and D3 (36 atoms): 79 s on 16 vCPUs (AMD EPYC).", "r²SCAN+rVV10 relaxation of a slab in our DFT code, 3 runs (18 to 36 atoms): 25 to 212 s each on 16 vCPUs (AMD EPYC, Intel Xeon).", "r²SCAN+rVV10 single point of a slab in our DFT code, 3 runs (18 to 36 atoms): 18 to 93 s each on 16 vCPUs (Intel Xeon)."]}